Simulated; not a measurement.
{"formula": "Rb3AuGe4", "space_group": "Pmmn", "property": "Mössbauer parameters", "of": {"nucleus": "197Au"}, "method": {"name": "r²SCAN", "program": "dft", "known_error": "Those of linear gold(I) were 11 to 38% too small, and those of square-planar gold(III) up to 1.9 mm/s off, most of all where the measured one is near zero."}, "notes": ["Spin–orbit coupling is left out, which can move the gradients at and beside Au. In our tests it moved some heavy elements' by next to nothing, and Bi's in Bi₂Se₃ by over half.", "The line was fitted to shifts from −1.47 to +2.45 mm/s, so one outside that range may be further off.", "The remaining notes are on the crystal's structure and ground state.", "In an intermetallic compound, boride, carbide or silicide of a transition metal, the gap in r²SCAN can be too wide as well as too narrow."], "structure": {"origin_choice": 2, "cell": {"a": 6.943, "b": 12.505, "c": 6.136}, "sites": [["Rb", "2a", 0.25, 0.25, 0.0705], ["Rb", "4e", 0.25, 0.0149, 0.6661], ["Au", "2b", 0.25, 0.75, 0.8096], ["Ge", "4e", 0.25, 0.6404, 0.1724], ["Ge", "4f", 0.5543, 0.25, 0.5576]], "relaxed_in": "r²SCAN", "starting_structure": "a measured one from the Crystallography Open Database"}, "values": {"sites": {"Au": {"isomer_shift_mm_per_s": null, "quadrupole_splitting_mm_per_s": -4.95, "Vzz_1e21_V_per_m2": -46.6, "asymmetry": 0.11, "Vzz_axis": "along c"}}}, "ground_state": {"method": "r²SCAN", "program": "dft", "energy_above_hull_meV_per_atom": 0, "magnetic_order": "none"}, "notes_on_the_results": {"notes": ["The parameters are for atoms at rest. Velocities are for the γ ray of 77.3 keV. The splitting has the sign of eQVzz, for the ground level's tabulated quadrupole moment Q of +547 mb (Stone, IAEA, INDC(NDS)-0833, 2021).", "At Au the isomer shift comes out as +3.89 mm/s.", "By Löwdin's projections in the DFT code, Au's d orbitals hold 9.69 electrons, and dxy + dx²−y² − (dxz + dyz)/2 − dz² is +0.14, with z along the axis of Vzz. These counts move charge from anions to cations, so they compare only between sites with like neighbours, and to about 0.03 electron. A positive imbalance makes Vzz more positive, but uneven p orbitals, which aren't counted, often outweigh it.", "The isomer shift is against a source in Pt, from the density at the nucleus by a straight line that is fitted to the measured shifts of 12 sites. It misses those by nearly a fifth of their range, so the shift isn't given as a value."]}, "run_times": {"this_property": ["r²SCAN single point with electric field gradients (16 atoms, 72 k-points): 40 s on 4 vCPUs (Intel Xeon).", "r²SCAN single point (16 atoms, 72 k-points): 67 s on 4 vCPUs (AMD EPYC).", "Together these used 7.1 vCPU-minutes."]}}